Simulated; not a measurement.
{"formula": "TiV", "space_group": "P2_1/m", "property": "magnetic ground state among collinear orders", "method": {"name": "r²SCAN", "program": "dft", "known_error": "On metals of V to Ni other than oxides and halides in our tests, it told rightly whether a magnet has a net moment or is an antiferromagnet in 82 of 96, made strong magnets' net moments 14% too large on average, and gave moments to 13 of 22 that have no magnetic order. Its competing phases and elements may have used any of our builds. Put on one zero, their energies agreed within 0.13 meV per atom in nine of ten, but about one magnetic run in fifty ended in another state."}, "notes": ["The moments are spins alone, and a site's is that within a sphere whose radius is about 0.4 of its atom's shortest bond.", "A label such as Ti1 counts that element's sites, in the structure's order.", "Plain r²SCAN's moments in the antiferromagnetic metals that we tested were about right where the measured ones are large, but 1 to 2 μB too high where those are about 2 μB or less. Plain r²SCAN also gives moments, small or large, to many metals that have no magnetic order.", "r²SCAN's large moments on V made several metals' volumes over 5% too large in our tests."], "caution": "Some of these results are doubtful; see the notes after them.", "structure": {"cell": {"a": 6.914, "b": 4.491, "c": 6.31, "beta": 103.6}, "sites": [["Ti", "2e", 0.0132, 0.25, 0.1329], ["Ti", "2e", 0.0019, 0.25, 0.6165], ["Ti", "2e", 0.6674, 0.25, 0.794], ["V", "2e", 0.3436, 0.25, 0.9512], ["V", "2e", 0.347, 0.25, 0.4633], ["V", "2e", 0.6661, 0.25, 0.2875]], "relaxed_in": "r²SCAN", "starting_structure": "a calculated one from the Open Quantum Materials Database"}, "values": {"magnetic_order": "antiferromagnetic", "kind_of_order_is_decided_in_this_method": true, "net_moment_μB_per_formula_unit": 0.0, "site_moments_μB": {"Ti1": [0.65, -0.65], "Ti2": [0.68, -0.68], "Ti3": [0.12, -0.12], "V1": [1.86, -1.86], "V2": [1.95, -1.95], "V3": [1.08, -1.08]}, "list_of_orders": [{"order": "spins opposed in none of the V1–V3 pairs at 2.67 Å, all of the V2–V3 pairs at 2.67 Å and none of the Ti2–Ti2 pairs at 2.72 Å", "energy_meV_per_magnetic_atom": -73}, {"order": "the ground state's order (spins opposed in all of the V1–V3 pairs at 2.67 Å, none of the V2–V3 pairs at 2.67 Å and all of the Ti2–Ti2 pairs at 2.72 Å)", "energy_meV_per_magnetic_atom": -64}, {"order": "spins opposed in none of the V1–V3 pairs at 2.67 Å, all of the V2–V3 pairs at 2.67 Å and all of the Ti2–Ti2 pairs at 2.72 Å", "energy_meV_per_magnetic_atom": -62}, {"order": "spins opposed in none of the Ti3–V1 pairs at 2.66 Å, none of the Ti3–V2 pairs at 2.67 Å, all of the V1–V3 pairs at 2.67 Å, all of the V2–V3 pairs at 2.67 Å and none of the Ti2–Ti2 pairs at 2.72 Å (0.6 μB on Ti)", "energy_meV_per_magnetic_atom": 0}, {"order": "spins opposed in all of the Ti3–V1 pairs at 2.66 Å, none of the Ti3–V2 pairs at 2.67 Å, none of the V1–V3 pairs at 2.67 Å and all of the V2–V3 pairs at 2.67 Å (0.3 μB on only 2/3 of the Ti)", "energy_meV_per_magnetic_atom": 52}]}, "ground_state": {"method": "r²SCAN", "program": "dft", "energy_above_hull_meV_per_atom": 50}, "notes_on_the_results": {"notes": ["By their coarse meshes of k-points, the list's energies can be several meV off.", "Spins are opposed in 1/3 of the V1–V3 pairs at 2.69 Å and in all of the V2–V3 pairs at 2.76 Å. Only some starts reach its moments, and DFT often gives such a metal moments that the real one lacks, so this one's may not be real.", "This is the lowest state found from 32 collinear starts. The list's distances and energies, per V, are from rougher runs with fewer k-points, on one structure close to the final one. With the two compared states relaxed and with the full k-points, this state lies 108 meV per V below the state without moments. The order that is lowest in the list ends 2.6 meV per V above this one. The list leaves out further states, from −4.8 up.", "This order's structure is far from that of the state with which it's compared, and no relaxation from it ended with parallel spins, so their difference needn't be a coupling of the spins."]}}